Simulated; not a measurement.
{"formula": "Tm6ReO12", "space_group": "R-3", "property": "surface energy and band edges", "of": {"face": "(1 4 -5 0)", "termination": "2 O, with Tm6ReO8 at 0.39 Å beneath it as cut"}, "method": {"name": "r²SCAN on a slab", "program": "our DFT code", "known_error": "Magnets with a gap are untested, and on ten faces of other crystals ionisation energies were on average 0.8 eV too low in r²SCAN and 0.4 eV off in HSE06, and up to 1.7 and 1.1 too low."}, "notes": ["The slab was started in the crystal's magnetic order, and no other was tried at the face.", "The band edges are the crystal's own, and leave out the face's states in the gap.", "The moments are sizes, for each element's outermost atoms, however deep those lie. Each is within a sphere whose radius is about 0.4 of its atom's shortest bond, so a change in that bond at the face changes the value by that alone.", "The cut breaks 15.0 Tm–O (2.15 to 2.64 Å) and 3.0 Re–O (1.93 Å) bonds per nm², for the two new faces together.", "The slab's atoms weren't shaken in DFT, so any distortion that orders the orbitals at the face may have been missed. In our tests with a U on six faces whose ions have a choice of orbitals, shaking lowered two surface energies, by 12 and 23%.", "The band edges leave out the 4f levels of Tm, which may really lie in the gap and set the ionisation energy or the affinity.", "The slab is bare and stoichiometric. A learned potential (PET-OMat) chose its cut and starting positions, from which r²SCAN relaxed it, with its middle held. A reconstruction may have been missed.", "The values leave out spin–orbit coupling.", "The remaining notes are on the crystal's structure and ground state.", "Tm is calculated as trivalent, with its 4f electrons held in the core, so their moment and levels are left out. Its PAW file is pslibrary's, regenerated with an added f projector that was set by agreement with VASP.", "Tm's empty 4f level may really lie below the conduction band, and narrow the gap.", "The ground state's values with spin–orbit coupling are our DFT code's without it, plus the changes that VASP finds in r²SCAN, since our DFT code can't add it with our PAW files that hold 4f electrons in the core.", "The magnetic orders were compared without spin–orbit coupling, which is strong on Re, and can change which is lowest.", "r²SCAN can choose the wrong magnetic order, or give one to a crystal that really has none."], "caution": "The crystal's structure or ground state is in some doubt; see the notes after the results.", "values": {"surface_energy_J_per_m2": 1.49, "ionisation_energy_eV": 3.97, "electron_affinity_eV": 3.52, "gap_at_face_eV": 0.26, "filled_surface_states_above_valence_top_eV": 0.2, "tensile_surface_stress_averaged_over_directions_N_per_m": 0.2, "outer_atoms_move_out_from_slab_middle_A": {"O": {"least": -0.3, "greatest": -0.12}}, "moment_within_spheres_of_topmost_atoms_μB": {"Re": 0.0}, "their_moment_within_spheres_in_the_crystal_μB": {"Re": 0.46}}, "structure": {"cell": {"a": 9.605, "c": 9.116}, "sites": [["Tm", "18f", 0.0405, 0.2536, 0.6433], ["Re", "3a", 0, 0, 0], ["O", "18f", 0.0315, 0.2221, 0.3992], ["O", "18f", 0.0368, 0.1863, 0.8882]], "relaxed_in": "r²SCAN", "starting_structure": "a measured one from the Crystallography Open Database", "slab": {"atoms": 171, "thickness_A": 16.3, "surface_cell": {"a": 9.12, "b": 14.98, "gamma": 101.7}}}, "ground_state": {"method": "r²SCAN", "program": "our DFT code", "energy_above_hull_meV_per_atom": 0, "magnetic_order_without_4f_moments": "ferromagnetic", "kind_of_order_is_decided_in_this_method": false}, "notes_on_the_results": {"notes": ["A calculation of the band edges in HSE06 failed.", "Another cut of this face gives 1.63 J/m².", "The remaining notes are on the crystal's structure and ground state.", "The magnetic order is undecided, since the lowest states are too close to rank with confidence.", "Without a U, the gap in r²SCAN of a compound with moments on an open d shell can be several times too narrow."]}, "run_times": {"this_property": ["The learned potential PET-OMat, first guess at the structure, which DFT may not use (19 atoms): 8 s on 4 vCPUs (Intel Xeon).", "The learned potential PET-OMat, screening and relaxations of candidate slabs, 6 runs: from 11 s (at most 96 atoms) to 9.5 min (at most 96 atoms, 13 faces) on 16 vCPUs (AMD EPYC), summing to 17 min.", "Our DFT code, r²SCAN relaxation in a fixed cell, 15 runs (spin-polarised, cell with vacuum): from 2.1 min (76 atoms, 9 k-points, 10 steps) to 18 min (171 atoms, 8 k-points, 10 steps) on 16 vCPUs, summing to 2.2 h.", "Our DFT code, r²SCAN single point, 20 runs (spin-polarised): from 33 s (19 atoms, 190 k-points) to 17 min (171 atoms, 27 k-points, cell with vacuum) on 16 vCPUs (AMD EPYC), summing to 79 min.", "Our DFT code, r²SCAN single point with band energies, 6 runs (spin-polarised): from 10 s (19 atoms, 100 k-points, bands at 1 k-point) to 20 min (171 atoms, 24 k-points, bands at 14 k-points, cell with vacuum) on 16 vCPUs (AMD EPYC), summing to 61 min.", "Our DFT code, r²SCAN single point with band energies (19 atoms, 54 k-points, bands at 1 k-point, spin-polarised): 17 s on 4 vCPUs (AMD EPYC).", "Our DFT code, HSE06 single point with band energies (19 atoms, 54 k-points, bands at 1 k-point, spin-polarised): 3.1 min on 16 vCPUs (AMD EPYC).", "Our DFT code, HSE06 single point, unfinished (76 atoms, 9 k-points, spin-polarised, cell with vacuum): 5.0 h on 32 vCPUs (AMD EPYC).", "Our DFT code, HSE06 single point, 3 runs (114 atoms, spin-polarised, cell with vacuum): from 2.6 h (3 k-points) to 5.9 h (4 k-points) on 32 vCPUs (Intel Xeon), summing to 14 h.", "Our DFT code, HSE06 single point, out of memory (114 atoms, 4 k-points, spin-polarised, cell with vacuum): 14 s on 16 vCPUs (AMD EPYC).", "Together these used 689 vCPU-hours.", "These runs were for 5 cuts of its faces together."]}}